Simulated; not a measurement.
{"formula": "TlAcI", "space_group": "R-3m", "property": "phonon spectrum", "method": {"name": "harmonic phonons by finite displacements in r²SCAN+rVV10", "program": "The DFT code for the forces and phonopy 4.13 for the interpolation, with our own scripts for the force constants and sums", "known_error": "In our tests of r²SCAN on insulators without moments, the highest optical frequency at Γ, without any longitudinal shift, was typically 1.3% from the measured one (91 crystals) and the entropy at 298 K 1.2% (62), with nine in ten within about 6 and 4%, but one soft polar mode was 30% too low."}, "notes": ["The force constants are from frozen waves at 4 distinct wavevectors, on a superlattice that is at least 9 Å across.", "The LO–TO splitting is from Born charges and ε∞ found by perturbation theory with r²SCAN.", "The sums over the modes are given whether or not the crystal survives to each temperature, and leave out anharmonicity and thermal expansion.", "An instability between the calculated wavevectors could be missed, as could a weak one to a uniform strain.", "The Debye temperature is that of a Debye spectrum with the same mean frequency, and can lie far from the usual one, which rests on the sound waves.", "The dispersion's lines are in the reciprocal axes of the conventional cell, and run from Γ up to the wave that doubles the primitive cell. A point with * is interpolated, which is least sure for the lowest branches, and can make a real mode imaginary. At ζ = 0 the longitudinal modes have their shift for that direction. On a superlattice under 10 Å across, a low mode with * can be off by half or more, as one was in our test of HfVGe.", "Wavevectors q are in the reciprocal axes of the conventional cell.", "The vibrations are calculated without spin–orbit coupling, which can shift them with such heavy atoms.", "The remaining notes are on the crystal's structure and ground state.", "Without spin–orbit coupling, the gap in r²SCAN+rVV10 of a halide of Tl or Pb is typically about 10% too narrow.", "With spin–orbit coupling a gap in r²SCAN+rVV10 is usually too narrow, so it needn't be nearer the real one than the gap without."], "caution": "Some of these results are doubtful; see the notes after them.", "values": {"has_imaginary_modes": false, "highest_frequency_cm-1": 128, "optical_frequencies_at_gamma_cm-1": [45, 45, 61, 63, 63, 73, 78, 78, 88, 88, 95, 103, 119, 127, 127], "frequencies_at_zone_boundary_cm-1": {"q = (0, 0, 3/2)": [11, 11, 17, 42, 42, 52, 66, 66, 76, 76, 78, 88, 88, 94, 116, 116, 127, 127], "q = (0, 1/2, 1)": [32, 36, 40, 49, 52, 56, 63, 73, 76, 78, 81, 82, 90, 107, 110, 115, 117, 125], "q = (1/2, 0, 1/2)": [33, 36, 38, 49, 51, 58, 66, 71, 74, 74, 81, 85, 90, 108, 109, 113, 117, 125]}, "dispersion_cm-1": {"(ζ, 0, 0)": {"ζ = 0": [0, 0, 0, 45, 45, 61, 63, 65, 73, 78, 78, 88, 95, 98, 103, 119, 127, 127], "ζ = 3/8*": [33, 35, 42, 47, 49, 57, 65, 69, 72, 74, 85, 89, 91, 99, 108, 113, 122, 125], "ζ = 3/4*": [27, 28, 41, 47, 52, 55, 61, 67, 73, 77, 81, 90, 96, 98, 104, 110, 126, 126], "ζ = 9/8*": [18, 19, 28, 43, 46, 54, 65, 68, 73, 76, 84, 88, 89, 100, 108, 112, 127, 127], "ζ = 3/2": [32, 36, 40, 49, 52, 56, 63, 73, 76, 78, 81, 82, 90, 107, 110, 115, 117, 125]}, "(ζ, ζ, 0)": {"ζ = 0": [0, 0, 0, 45, 45, 61, 63, 65, 73, 78, 78, 88, 95, 98, 103, 119, 127, 127], "ζ = 1/6*": [26, 39, 41, 47, 51, 57, 64, 64, 68, 78, 81, 93, 98, 101, 101, 108, 123, 128], "ζ = 1/4*": [32, 38, 39, 51, 52, 58, 62, 72, 74, 77, 79, 90, 98, 102, 104, 110, 119, 127], "ζ = 1/3*": [29, 39, 39, 49, 57, 59, 65, 68, 69, 81, 89, 89, 93, 101, 102, 116, 116, 125], "ζ = 1/2": [32, 36, 40, 49, 52, 56, 63, 73, 76, 78, 81, 82, 90, 107, 110, 115, 117, 125]}, "(0, 0, ζ)": {"ζ = 0": [0, 0, 0, 45, 45, 61, 63, 63, 73, 78, 78, 88, 88, 95, 114, 119, 127, 127], "ζ = 3/8*": [4, 4, 6, 45, 45, 59, 63, 63, 74, 78, 78, 88, 88, 95, 114, 118, 127, 127], "ζ = 3/4*": [7, 7, 12, 44, 44, 56, 64, 64, 76, 77, 77, 88, 88, 94, 115, 118, 127, 127], "ζ = 9/8*": [10, 10, 16, 43, 43, 54, 65, 65, 77, 77, 78, 88, 88, 94, 115, 117, 127, 127], "ζ = 3/2": [11, 11, 17, 42, 42, 52, 66, 66, 76, 76, 78, 88, 88, 94, 116, 116, 127, 127]}}, "density_of_states": {"bin_width_cm-1": 10, "percent_of_modes": [0, 1, 3, 10, 9, 10, 12, 11, 10, 9, 10, 7, 9]}, "mean_frequency_cm-1": 76, "mean_frequency_by_element_cm-1": {"Tl": 84, "Ac": 76, "I": 68}, "debye_temperature_of_the_mean_frequency_K": 146, "widest_gap_cm-1": 0, "zero_point_energy_meV_per_atom": 14.1, "vibrational_free_energy_meV_per_atom": {"50 K": 12, "100 K": 1, "200 K": -35, "298 K": -84, "600 K": -278, "1000 K": -595}, "vibrational_entropy_J_per_K_mol_atoms": {"50 K": 12.5, "100 K": 26.3, "200 K": 42.6, "298 K": 52.4, "600 K": 69.7, "1000 K": 82.4}, "isochoric_heat_capacity_J_per_K_mol_atoms": {"50 K": 16.8, "100 K": 22.3, "200 K": 24.2, "298 K": 24.6, "600 K": 24.9, "1000 K": 24.9}, "isochoric_specific_heat_at_298_K_J_per_g_K": 0.132, "mean_on_site_force_constant_N_per_m": {"Tl": 100, "Ac": 88, "I": 38}, "rms_displacement_along_one_axis_at_298_K_Å": {"Tl": 0.114, "Ac": 0.111, "I": 0.135}, "rms_displacement_along_one_axis_at_0_K_Å": {"Tl": 0.036, "Ac": 0.035, "I": 0.047}, "rms_displacement_by_axis_at_298_K_Å": {"Tl": {"c": 0.124, "perpendicular to c": 0.108}, "Ac": {"c": 0.121, "perpendicular to c": 0.106}, "I": {"c": 0.127, "perpendicular to c": 0.14}}}, "structure": {"cell": {"a": 4.817, "c": 35.47}, "sites": [["Tl", "6c", 0, 0, 0.1515], ["Ac", "6c", 0, 0, 0.4357], ["I", "6c", 0, 0, 0.2877]], "relaxed_in": "r²SCAN+rVV10", "starting_structure": "a calculated one from the Alexandria database"}, "ground_state": {"method": "r²SCAN+rVV10", "program": "dft", "energy_above_hull_meV_per_atom": 0, "magnetic_order": "none"}, "notes_on_the_results": {"notes": ["The optical frequencies at Γ are without the shift of the longitudinal modes, which takes none above the highest.", "The zone's boundary is listed only where a wave doubles the cell. The softest mode there has 42% of its kinetic energy on Ac, 39% on Tl and 19% on I, and moves the atoms mostly perpendicular to c.", "The spectrum has no gap wider than 6 cm⁻¹.", "The displacements are rough, since they rest on long waves that slide layers, chains or molecules past one another."]}, "run_times": {"this_property": ["r²SCAN+rVV10 single point (6 atoms, 392 k-points): 3.0 min on 4 vCPUs (Intel Xeon).", "r²SCAN+rVV10 single point, 22 runs: from 1.9 min (6 atoms, 392 k-points) to 6.9 min (12 atoms, 196 k-points) on 16 vCPUs (Intel Xeon), summing to 98 min.", "r²SCAN DFPT permittivity and Born charges with their ground state (6 atoms, 200 k-points, 768-point non-uniform k-mesh for the field's response in a reduced basis): 13 min on 16 vCPUs (Intel Xeon).", "phonopy, phonon spectrum and thermal properties from given force constants (6 atoms): 2 s on 4 vCPUs (AMD EPYC).", "phonopy, phonon density of states from given force constants (6 atoms): 2 s on 4 vCPUs (AMD EPYC).", "phonopy, phonon dispersion from given force constants (6 atoms): 2 s on 4 vCPUs (AMD EPYC).", "Together these used 30 vCPU-hours."]}}